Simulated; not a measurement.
{"formula": "NbFeRuAl", "space_group": "F-43m", "property": "spin–orbit splittings at the band edges", "method": {"name": "r²SCAN with spin–orbit coupling", "program": "dft", "known_error": "In our tests on 11 semiconductors with no atom heavier than tellurium, r²SCAN's split-off energies were typically 5% under the measured ones (in Carrier and Wei, arXiv:cond-mat/0403409), while its gaps are usually too narrow, and its spin splittings have had only one test against measurement (Sakano et al., arXiv:1205.3005)."}, "notes": ["The bands, and so the gap, were made self-consistent with spin–orbit coupling, with no atom moved.", "The remaining notes are on the crystal's structure and ground state.", "r²SCAN puts the magnetic metals Cr, Fe and Co too low in energy beside many of their compounds, so one that has been made can seem unstable, most of all where that element is among its competing phases.", "In an intermetallic compound, boride, carbide or silicide of a transition metal, the gap in r²SCAN can be too wide as well as too narrow."], "structure": {"cell": {"a": 6.032}, "sites": [["Nb", "4a", 0, 0, 0], ["Fe", "4c", 0.25, 0.25, 0.25], ["Ru", "4d", 0.75, 0.75, 0.75], ["Al", "4b", 0.5, 0.5, 0.5]], "relaxed_in": "r²SCAN", "starting_structure": "a calculated one from the Open Quantum Materials Database"}, "values": {"r²SCAN_gap_without_the_coupling_eV": 0.19, "r²SCAN_gap_with_the_coupling_eV": 0.17, "valence_top_at": "Γ", "conduction_bottom_at": "X", "valence_split_off_energy_eV": 0.035, "valence_spin_splitting_meV": 0, "valence_spin_splitting_coefficient_α_eV_Å": "under 0.05", "conduction_spin_splitting_meV": 0, "conduction_spin_splitting_coefficient_α_eV_Å": "under 0.05"}, "ground_state": {"method": "r²SCAN", "program": "dft", "energy_above_hull_meV_per_atom": 36, "magnetic_order": "none"}, "notes_on_the_results": {"notes": ["Without the coupling, the valence edge at Γ is a threefold level. With it, the edge there is twofold, counting spins, and a fourfold level lies 35 meV lower, which is the split-off energy. The coupling has the reverse of its sign in p orbitals, so papers often give this energy a minus sign.", "Without the coupling, the conduction edge isn't a threefold level that lies clear of the other bands, so it gets no split-off energy.", "Spins at the valence edge: the band's two branches lie within 1 meV of each other. Near Γ they have no splitting that is linear in k, or one with a coefficient under 0.05 eV Å.", "Spins at the conduction edge: the band's two branches lie within 1 meV of each other. Near X they have no splitting that is linear in k, or one with a coefficient under 0.05 eV Å."]}, "run_times": {"this_property": ["r²SCAN+SOC single point with band energies (4 atoms, 7×7×7 k-mesh, with a search for the band edges): 30 s on 4 vCPUs (Intel Xeon)."]}}